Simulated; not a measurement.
{"formula": "Pt3AuZn6", "space_group": "P2_1/m", "property": "relaxed structure and formation energy", "method": {"name": "r²SCAN", "program": "our DFT code", "known_error": "On alloys and other crystals with few anions or none in our tests, it missed measured formation enthalpies by 0.05 eV per atom and volumes by 1.5% on average. Its competing phases and elements may have used any of our builds. Put on one zero, their energies agreed within 0.13 meV per atom in nine of ten, but about one magnetic run in fifty ended in another state."}, "notes": ["A learned potential took the relaxation's first steps, and DFT finished it. No distortion of lower symmetry was looked for, except any that an order of spins or orbitals brings, so the crystal may be unstable against one.", "The values with spin–orbit coupling rest on a further run, with no atom moved. All the others leave it out. In our tests on six compounds, our DFT code and VASP differed by 0.01 eV per atom on average in the coupling's effect on the formation energy.", "The hull is built from a list of measured and predicted phases of these elements, in the same method. Most of those were relaxed by a learned potential and then loosely by DFT, which in a few left the potential's cell as it was.", "In our tests the cohesive energies of 22 transition metals missed by 0.4 eV per atom on average, and a compound carries its elements' errors in proportion.", "The states at the Fermi level are averaged over about 0.1 eV.", "A label such as Pt1 counts that element's sites, in the structure's order.", "The formation energy is relative to fcc Pt, fcc Au and hcp Zn.", "Our list of phases has no other structure of this formula, so none was compared."], "values": {"formation_energy_eV_per_atom": -0.436, "energy_above_hull_meV_per_atom": 48, "cohesive_energy_eV_per_atom": 3.37, "band_gap_eV": 0.0, "states_at_fermi_level_per_eV_per_atom": 0.27, "unenhanced_sommerfeld_coefficient_mJ_per_K2_per_mol_of_atoms": 0.64, "density_g_per_cm3": 13.47, "volume_Å3_per_atom": 14.48, "magnetic_order": "none", "formation_energy_with_spin_orbit_eV_per_atom": -0.417, "band_gap_with_spin_orbit_eV": 0.0, "states_at_fermi_level_with_spin_orbit_per_eV_per_atom": 0.27, "dimensions_of_bonding": 3, "is_polar": false, "nearest_neighbours_Å": {"Pt–Zn": 2.61, "Zn–Zn": 2.64, "Au–Zn": 2.65}, "neighbours": {"Pt1": "8 Zn at 2.63 to 2.72 Å, 3 Pt (1 at 2.82 and 2 at 2.91 Å) and 1 Au at 2.83 Å [anticuboctahedron]", "Pt2": "11 Zn at 2.63 to 2.79 Å and 1 Pt at 2.82 Å [anticuboctahedron]", "Pt3": "9 Zn at 2.61 to 2.78 Å, 1 Au at 2.85 Å and 2 Pt at 2.91 Å [anticuboctahedron]", "Au": "8 Zn at 2.65 to 2.80 Å, 2 Pt at 2.83 and 2.85 Å and 2 Au at 2.91 Å [anticuboctahedron]", "Zn1": "5 Zn at 2.64 to 2.92 Å, 4 Pt (2 at 2.65, 1 at 2.70 and 1 at 2.78 Å) and 3 Au (2 at 2.75 and 1 at 2.77 Å) [anticuboctahedron]", "Zn2": "4 Pt (1 at 2.62, 1 at 2.70 and 2 at 2.71 Å), 5 Zn (1 at 2.67, 3 at 2.89 and 1 at 2.92 Å) and 3 Au (2 at 2.70 and 1 at 2.80 Å) [anticuboctahedron]", "Zn3": "5 Pt at 2.61 to 2.77 Å, 6 Zn at 2.67 to 2.89 Å and 1 Au at 2.69 Å [anticuboctahedron]", "Zn4": "4 Pt (1 at 2.62, 1 at 2.63 and 2 at 2.75 Å) and 8 Zn at 2.66 to 2.89 Å [anticuboctahedron]", "Zn5": "4 Pt (1 at 2.65, 2 at 2.66 and 1 at 2.69 Å), 1 Au at 2.65 Å and 7 Zn at 2.66 to 2.83 Å [anticuboctahedron]", "Zn6": "7 Pt at 2.63 to 2.79 Å and 5 Zn at 2.64 to 2.79 Å [anticuboctahedron]"}, "lowest_mixture_of_other_formulas": [{"formula": "Pt7Zn12", "space_group": "Pbam", "share_of_atoms": 0.76, "formation_energy_eV_per_atom": -0.542, "structure_is_from": "the Materials Project"}, {"formula": "AuZn", "space_group": "P2_13", "share_of_atoms": 0.2, "formation_energy_eV_per_atom": -0.232, "structure_is_by_analogy": true}, {"formula": "PtZn", "space_group": "P4/mmm", "share_of_atoms": 0.04, "formation_energy_eV_per_atom": -0.632, "structure_is_from": "the Materials Project"}], "energy_above_that_mixture_meV_per_atom": 48}, "structure": {"cell": {"a": 7.252, "b": 4.48, "c": 9.469, "beta": 109.76}, "sites": [["Pt", "2e", 0.0858, 0.25, 0.2188], ["Pt", "2e", 0.3031, 0.25, 0.022], ["Pt", "2e", 0.671, 0.25, 0.6311], ["Au", "2e", 0.8788, 0.25, 0.4236], ["Zn", "2e", 0.0776, 0.25, 0.7298], ["Zn", "2e", 0.2881, 0.25, 0.5158], ["Zn", "2e", 0.4846, 0.25, 0.3233], ["Zn", "2e", 0.5011, 0.25, 0.835], ["Zn", "2e", 0.6975, 0.25, 0.1288], ["Zn", "2e", 0.8955, 0.25, 0.928]], "relaxed_in": "r²SCAN", "before_relaxation": {"source": "a calculated one from the Alexandria database", "space_group": "P2_1/m", "cell": {"a": 7.364, "b": 4.514, "c": 9.576, "beta": 109.59}, "sites": [["Pt", "2e", 0.0884, 0.25, 0.2198], ["Pt", "2e", 0.3031, 0.25, 0.0223], ["Pt", "2e", 0.6701, 0.25, 0.631], ["Au", "2e", 0.88, 0.25, 0.424], ["Zn", "2e", 0.0768, 0.25, 0.7301], ["Zn", "2e", 0.2887, 0.25, 0.5165], ["Zn", "2e", 0.4862, 0.25, 0.3234], ["Zn", "2e", 0.5011, 0.25, 0.8357], ["Zn", "2e", 0.6989, 0.25, 0.1293], ["Zn", "2e", 0.8955, 0.25, 0.9294]]}}, "notes_on_the_results": {"notes": ["The AuZn in the mixture lies 10 meV per atom below a measured form, which is in space group Pm-3m (COD 1510322).", "No lower state came from starting with parallel spins."]}, "run_times": {"relaxation_and_ground_state": ["The learned potential PET-MAD, first guess at the structure, which DFT may not use (20 atoms): 14 s on 4 vCPUs (AMD EPYC).", "Our DFT code, r²SCAN single point (20 atoms, 36 k-points, spin-polarised): 51 s on 4 vCPUs (AMD EPYC).", "Our DFT code, r²SCAN single point, 4 runs (20 atoms): from 16 s (120 k-points, light settings) to 31 s (120 k-points, spin-polarised, light settings) on 16 vCPUs (Intel Xeon), summing to 1.8 min.", "Our DFT code, r²SCAN relaxation, 2 runs (20 atoms): 26 s (140 k-points, 6 steps) and 2.0 min (320 k-points, 5 steps) on 16 vCPUs (Intel Xeon).", "Our DFT code, r²SCAN single point with band energies (20 atoms, 144 k-points, bands at 234 k-points): 87 s on 16 vCPUs (Intel Xeon).", "Our DFT code, r²SCAN single point with density of states (20 atoms, 72 k-points, 576-point k-mesh for the density of states): 37 s on 16 vCPUs (Intel Xeon).", "Our DFT code, r²SCAN+SOC single point with density of states (20 atoms, 72 k-points, 576-point k-mesh for the density of states): 2.9 min on 16 vCPUs (Intel Xeon).", "Together these used 2.5 vCPU-hours."]}}